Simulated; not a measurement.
{"formula": "C16H18CdN12O2S2", "space_group": "P-1", "property": "band gap", "method": {"name": "HSE06, without phonons or spin–orbit coupling, but for the values that name the coupling", "program": "dft", "known_error": ""}, "notes": ["HSE06's band edges were sought on its k-mesh, at points where the ground state's bands lie at or near their edges, and where its own levels pointed to a narrower gap. So a place that symmetry doesn't fix is usually taken from those bands, and is only rough.", "Coordinates of k are in the reciprocal axes of the conventional cell."], "values": {"band_gap_eV": 3.97, "gap_type": "indirect, but nearly direct", "valence_top_at": "zone-boundary point k = (0.5, 0, 0)", "conduction_bottom_at": "near k = (0.26, −0.4, 0.6)", "least_direct_gap_eV": 3.99, "least_direct_gap_at": "zone-boundary point k = (0.5, −0.5, 0.5)", "band_gap_with_spin_orbit_eV": 3.97}, "structure": {"cell": {"a": 7.255, "b": 7.486, "c": 11.144, "alpha": 106.61, "beta": 94.55, "gamma": 110.99}, "sites": [["Cd", "1a", 0, 0, 0], ["C", "2i", 0.1308, 0.9982, 0.2855], ["C", "2i", 0.1781, 0.644, 0.9042], ["C", "2i", 0.184, 0.8713, 0.5115], ["C", "2i", 0.2501, 0.8318, 0.6186], ["C", "2i", 0.2629, 0.3142, 0.4053], ["C", "2i", 0.2825, 0.0671, 0.5112], ["C", "2i", 0.4048, 0.9821, 0.7151], ["C", "2i", 0.4964, 0.1757, 0.7029], ["O", "2i", 0.3123, 0.2243, 0.9811], ["N", "2i", 0.112, 0.1073, 0.2158], ["N", "2i", 0.1173, 0.7448, 0.9783], ["N", "2i", 0.1948, 0.3078, 0.2914], ["N", "2i", 0.226, 0.1226, 0.4063], ["N", "2i", 0.3468, 0.6719, 0.2086], ["N", "2i", 0.432, 0.2164, 0.6011], ["H", "2i", 0.0629, 0.7561, 0.434], ["H", "2i", 0.0809, 0.835, 0.2524], ["H", "2i", 0.1784, 0.683, 0.6271], ["H", "2i", 0.3026, 0.3138, 0.9344], ["H", "2i", 0.278, 0.5397, 0.2261], ["H", "2i", 0.2872, 0.6947, 0.1323], ["H", "2i", 0.3356, 0.4487, 0.4884], ["H", "2i", 0.4196, 0.3105, 0.0563], ["H", "2i", 0.4559, 0.9544, 0.7994], ["S", "2i", 0.2676, 0.5048, 0.8054]], "relaxed_in": "r²SCAN+rVV10", "starting_structure": "a measured one from the Crystallography Open Database"}, "ground_state": {"method": "r²SCAN+rVV10", "program": "dft", "energy_above_hull_meV_per_atom": 199, "band_gap_eV": 3.16, "magnetic_order": "none"}, "notes_on_the_results": {"notes": ["Spin–orbit coupling doesn't change the gap in r²SCAN on this structure, and so is taken not to change HSE06's.", "The remaining notes are on the crystal's structure and ground state.", "Its volume ends 6% smaller than in the measured structure from which it began. The calculation leaves out thermal and zero-point expansion."]}, "run_times": {"this_property": ["HSE06 single point with band energies (51 atoms, 18 k-points, bands at 7 k-points): 43 s on 32 vCPUs (Intel Xeon).", "r²SCAN single point, 2 runs (51 atoms): 10 s (75 k-points) and 12 s (18 k-points) on 16 vCPUs.", "r²SCAN single point with band energies, 2 runs (51 atoms, 18 k-points): 16 s (bands at 45 k-points) and 17 s (bands at 94 k-points) on 16 vCPUs.", "r²SCAN+SOC single point with band energies (51 atoms, 18 k-points, with a search for the band edges over many further k-points): 18 s on 16 vCPUs (AMD EPYC).", "Together these used 42 vCPU-minutes.", "Of these, the runs added for a study of the band edges with spin–orbit coupling (methods run: r²SCAN, r²SCAN+SOC) used 19 vCPU-minutes.", "A calculation may also rest on runs that weren't added for it."]}}